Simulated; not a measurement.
{"formula": "CaY2Ni4Al2", "space_group": "C2/m", "property": "relaxed structure and formation energy", "method": {"name": "r²SCAN", "program": "dft", "known_error": "On alloys and other crystals with few anions or none in our tests, it missed measured formation enthalpies by 0.05 eV per atom and volumes by 1.5% on average. Its competing phases and elements may have used any of our builds. Put on one zero, their energies agreed within 0.13 meV per atom in nine of ten, but about one magnetic run in fifty ended in another state."}, "notes": ["A learned potential took the relaxation's first steps, and DFT finished it. No distortion of lower symmetry was looked for, except any that an order of spins or orbitals brings, so the crystal may be unstable against one.", "The hull is built from a list of measured and predicted phases of these elements, in the same method. Most of those were relaxed by a learned potential and then loosely by DFT, which in a few left the potential's cell as it was.", "In our tests the cohesive energies of 22 transition metals missed by 0.4 eV per atom on average, and a compound carries its elements' errors in proportion.", "The states at the Fermi level are averaged over about 0.1 eV.", "A label such as Ni1 counts that element's sites, in the structure's order.", "Our list of phases has no other structure of this formula, so none was compared."], "structure": {"cell": {"a": 10.158, "b": 4.057, "c": 8.062, "beta": 98.46}, "sites": [["Ca", "2a", 0, 0, 0], ["Y", "4i", 0.3774, 0, 0.62], ["Ni", "4i", 0.0894, 0, 0.6284], ["Ni", "4i", 0.2589, 0, 0.9119], ["Al", "4i", 0.3203, 0, 0.2172]], "relaxed_in": "r²SCAN", "before_relaxation": {"source": "a calculated one from the Open Quantum Materials Database", "space_group": "C2/m", "cell": {"a": 10.14, "b": 4.07, "c": 8.125, "beta": 98.54}, "sites": [["Ca", "2a", 0, 0, 0], ["Y", "4i", 0.3772, 0, 0.6212], ["Ni", "4i", 0.0889, 0, 0.6281], ["Ni", "4i", 0.2615, 0, 0.9127], ["Al", "4i", 0.3183, 0, 0.2192]]}}, "values": {"formation_energy_eV_per_atom": -0.473, "energy_above_hull_meV_per_atom": 27, "cohesive_energy_eV_per_atom": 4.49, "band_gap_eV": 0.0, "states_at_fermi_level_per_eV_per_atom": 0.6, "unenhanced_sommerfeld_coefficient_mJ_per_K2_per_mol_of_atoms": 1.41, "density_g_per_cm3": 5.12, "volume_Å3_per_atom": 18.26, "magnetic_order": "none", "dimensions_of_bonding": 3, "is_polar": false, "nearest_neighbours_Å": {"Ni–Al": 2.37, "Y–Ni": 2.8, "Ca–Ni": 2.82}, "neighbours": {"Ca": "8 Ni (2 at 2.82, 4 at 3.18 and 2 at 3.26 Å, the nearest two 180° apart) and 6 Al (4 at 3.38 and 2 at 3.46 Å)", "Y": "6 Ni at 2.80 to 2.95 Å, 4 Al (1 at 3.16, 1 at 3.21 and 2 at 3.26 Å) and 3 Y (1 at 3.37 and 2 at 3.62 Å)", "Ni1": "2 Al at 2.48 Å, 2 Ni at 2.54 and 2.65 Å, 5 Y (2 at 2.90, 1 at 2.94 and 2 at 2.95 Å) and 1 Ca at 3.26 Å", "Ni2": "3 Al (2 at 2.37 and 1 at 2.45 Å), 3 Ni (2 at 2.50 and 1 at 2.65 Å), 1 Y at 2.80 Å and 3 Ca (1 at 2.82 and 2 at 3.18 Å)", "Al": "5 Ni (2 at 2.37, 1 at 2.45 and 2 at 2.48 Å), 4 Y (1 at 3.16, 1 at 3.21 and 2 at 3.26 Å) and 3 Ca (2 at 3.38 and 1 at 3.46 Å) [distorted icosahedron]"}, "shortest_distances_of_other_pairs_Å": {"Ca–Y": 3.73}, "lowest_mixture_of_other_formulas": [{"formula": "Y3Ni6Al2", "space_group": "Im-3m", "share_of_atoms": 0.611, "formation_energy_eV_per_atom": -0.528, "structure_is_from": "the Materials Project"}, {"formula": "YNi3Al2", "space_group": "P6/mmm", "share_of_atoms": 0.167, "formation_energy_eV_per_atom": -0.611, "structure_is_by_analogy": true}, {"formula": "YNiAl2", "space_group": "Cmcm", "share_of_atoms": 0.111, "formation_energy_eV_per_atom": -0.681, "structure_is_from": "the Materials Project"}, {"formula": "Ca", "share_of_atoms": 0.111}], "energy_above_that_mixture_meV_per_atom": 27}, "notes_on_the_results": {"notes": ["The formation energy is relative to fcc Ca, hcp Y (ferromagnetic in r²SCAN, unlike the real metal; the moments lower that metal by about 40 meV per Y atom), ferromagnetic fcc Ni and fcc Al.", "No lower state came from starting with parallel or opposed spins."]}, "run_times": {"relaxation_and_ground_state": ["The learned potential PET-OMat, first guess at the structure, which DFT may not use (9 atoms): 12 s on 4 vCPUs (AMD EPYC).", "r²SCAN single point, 3 runs (9 atoms): from 15 s (60 k-points, spin-polarised) to 18 s (240 k-points, light settings) on 4 vCPUs (AMD EPYC), summing to 49 s.", "r²SCAN single point, 9 runs: from 8 s (9 atoms, 200 k-points, spin-polarised, light settings) to 19 s (18 atoms, 100 k-points, spin-polarised, light settings) on 16 vCPUs (AMD EPYC), summing to 1.8 min.", "r²SCAN relaxation, 2 runs (9 atoms): 12 s (240 k-points, 5 steps) and 14 s (576 k-points, 4 steps) on 16 vCPUs (AMD EPYC).", "r²SCAN single point with band energies (9 atoms, 288 k-points, bands at 424 k-points): 15 s on 16 vCPUs (AMD EPYC).", "Together these used 44 vCPU-minutes."]}}